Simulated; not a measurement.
{"formula": "Ca2AuSb", "space_group": "Amm2", "property": "electric field gradients and quadrupole couplings", "method": {"name": "r²SCAN+rVV10", "program": "dft", "known_error": "These runs use's own PAW data, which differ from the ground state's."}, "notes": ["The gradients are for atoms at rest. Vzz is the tensor's principal value of largest size. A coupling is the size of eQVzz/h, for the isotope's tabulated quadrupole moment Q (Stone, IAEA, INDC(NDS)-0833, 2021). A site's number counts its element's sites in the structure's order.", "Spin–orbit coupling is left out, which can move the gradients at and beside Au and Sb. In our tests it moved some heavy elements' by next to nothing, and Bi's in Bi₂Se₃ by over half."], "caution": "Some of these results are doubtful; see the notes after them.", "structure": {"cell": {"a": 4.522, "b": 4.236, "c": 11.382}, "sites": [["Ca", "2a", 0, 0, 0], ["Ca", "2b", 0.5, 0, 0.2807], ["Au", "2a", 0, 0, 0.7314], ["Sb", "2b", 0.5, 0, 0.5618]], "relaxed_in": "r²SCAN+rVV10", "starting_structure": "a calculated one from the Alexandria database"}, "values": {"sites": {"Ca1": {"Vzz_1e21_V_per_m2": 0.53, "asymmetry": 0.11, "isotope": "43Ca", "quadrupole_coupling_size_MHz": 0.528, "highest_NQR_line_MHz": 0.113}, "Ca2": {"Vzz_1e21_V_per_m2": 1.06, "asymmetry": 0.43, "isotope": "43Ca", "quadrupole_coupling_size_MHz": 1.05, "highest_NQR_line_MHz": 0.221}, "Au": {"Vzz_1e21_V_per_m2": 37.1, "asymmetry": 0.22, "Vzz_axis": "along b", "isotope": "197Au", "quadrupole_coupling_size_MHz": 491, "highest_NQR_line_MHz": 248}, "Sb": {"Vzz_1e21_V_per_m2": -14.9, "asymmetry": 0.39, "isotope": "121Sb", "quadrupole_coupling_size_MHz": 196, "highest_NQR_line_MHz": 57.0}}}, "ground_state": {"method": "r²SCAN+rVV10", "program": "dft", "energy_above_hull_meV_per_atom": 76, "magnetic_order": "none"}, "notes_on_the_results": {"notes": ["By Löwdin's projections in the DFT code, Au's d orbitals hold 9.71 electrons, and dxy + dx²−y² − (dxz + dyz)/2 − dz² is −0.02, with z along the axis of Vzz. These counts move charge from anions to cations, so they compare only between sites with like neighbours, and to about 0.03 electron. A positive imbalance makes Vzz more positive, but uneven p orbitals, which aren't counted, often outweigh it.", "The gradient at Au is less sure than the known error says. Those of linear gold(I) were 11 to 38% too small, and those of square-planar gold(III) up to 1.9 mm/s off, most of all where the measured one is near zero.", "At Ca1, Ca2 and Sb, a coarser mesh of k-points may change the gradient by up to a quarter, or by 0.04 × 10²¹ V/m² where it is small.", "The remaining notes are on the crystal's structure and ground state.", "Another structure of this formula, one from our own calculations in space group P2_1/m, lies 75 meV per atom below the crystal."]}, "run_times": {"this_property": ["r²SCAN+rVV10 single point with electric field gradients (4 atoms, 9,438 k-points): 2.5 min on 4 vCPUs (Intel Xeon).", "r²SCAN+rVV10 single point with electric field gradients on a coarser k-mesh as a check (4 atoms, 3,900 k-points): 3.9 min on 4 vCPUs (Intel Xeon).", "r²SCAN+rVV10 single point (4 atoms, 1,944 k-points): 39 s on 16 vCPUs (Intel Xeon).", "Together these used 36 vCPU-minutes."]}}